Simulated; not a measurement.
{"subject": "MgZnO₂ with Hf on 12.5% of the Zn sites (2.6×10²¹ cm⁻³)", "series": ["Dopants on 12.5% of the Zn sites of MgZnO₂ (2.6×10²¹ cm⁻³)", "Hf on Zn in MgZnO₂"], "host": {"name": "MgZnO₂", "space_group": "Pmc2_1", "conventional_vectors_ang": {"a": [-3.265, 0.0, 0.0], "b": [0.0, 5.614, 0.0], "c": [0.0, 0.0, -5.153]}, "about": "Its lattice was relaxed beforehand in our DFT code, with r²SCAN. It's an ordered model of an alloy whose real crystals are usually disordered.", "conduction_edge_at": "Γ", "valence_edge_at": "Γ"}, "cell": {"about": "One neutral dopant in a periodic cell with the undoped lattice, so the dopants form an ordered array, all of them substitutional, with no pairs, clusters or compensating defects. It doesn't show whether so much can be dissolved, or how much of it would be active in a real sample. In particular, one neutral dopant can't form a negative DX centre by taking another's electron.", "formula": "Mg8Zn7O16Hf", "nearest_dopants_apart_ang": 7.6, "vectors_ang": [[0.0, -5.614, 5.153], [0.0, 5.614, 5.153], [-6.529, 0.0, -5.153]]}, "structure": {"method": "r²SCAN in VASP 6.6.1 (our patched build), on a k-mesh of 4×4×4, shifted off Γ, with our own optimiser. PBEsol first relaxed 6 starts with no symmetry in a cell of 64 atoms: the dopant on its site, with its neighbours moved out or in, with a bond broken in either of two ways, and shaken. r²SCAN then relaxed the lowest few there, each with the symmetry that it nearly had, and the best once more with no symmetry and a bond stretched. That search was repeated in a cell of 32 atoms, where free electrons cost more, and its best form, if new, was tried too. The lowest, and up to five others that might be lower at this concentration, were then relaxed in this cell. A form with less symmetry is taken only if it's lower by about 0.03 eV. In r²SCAN, a dopant whose valence differs from the replaced atom's began with a moment, and unless one is given lost it, or was lower without it. A hybrid's own relaxation, which wasn't run, might trap a carrier that this leaves free.", "known_error": "The search can miss a lower form for a dopant with two or more spare electrons. ", "site": "Zn site, beside 4 O", "point_group": "m", "keeps_the_site's_symmetry": true, "dopant's_move_ang": 0.22, "bonds_ang": ["O 1.937", "O 2.023", "O 2.023", "O 2.023", "O 2.075"], "the_replaced_atom's_bonds_ang": ["O 1.972", "O 1.983", "O 1.983", "O 1.991"], "atoms_near_the_dopant_ang": ["Hf 0.000 0.000 0.000", "O 0.000 1.930 0.167", "O -1.794 -0.915 0.187", "O 0.000 -0.192 2.014", "O 1.794 -0.915 0.187", "O 0.000 0.027 -2.075", "Mg 1.733 -1.005 2.247", "Mg -1.733 -1.005 2.247", "O 0.000 -3.206 0.675", "Zn 0.000 2.017 -2.608", "Mg 1.650 -2.858 -0.272", "Mg -1.650 -2.858 -0.272", "Mg -1.613 -0.888 -2.754", "Mg 1.613 -0.887 -2.753", "Mg -1.654 2.912 -0.135", "Mg 1.654 2.912 -0.135", "Zn 0.000 1.607 2.954", "Zn -3.456 0.093 -0.300", "Zn 3.456 0.093 -0.300", "O -3.254 1.923 0.378", "O 3.254 1.923 0.378"], "notes": ["Here the host is distorted throughout the cell, which changes its bands too."]}, "lattice_strain": {"method": "r²SCAN in VASP 6.6.1 (our patched build): the doped cell's stress, less the undoped cell's and corrected for the plane waves' cutoff and the forces left on its atoms, over the host's stiffness. This is the strain that would free the cell, to first order, averaged over the dopant's orientations. It includes the free carriers' own effect. The bands below are at the undoped lattice, and the gap's further change is the undoped host's under this strain, in r²SCAN.", "known_error": "Against measured lattices, for 17 dopants in Si, Ge, diamond, GaAs, GaSb and two oxides, the median error in the strain over the dopants' density was 0.25 Å³, or 9%, with every sign right, which passed our check. In those oxides, Nb's in SrTiO₃ was 1% too large, and Sn's in In₂O₃ 37% too small. It has no layered host.", "mean_linear_strain_percent": 1.113, "by_axis_percent": {"along a": 0.084, "along b": 0.103, "along c": 3.153}, "linear_strain_over_the_dopants'_density_ang3": 4.2, "gap's_further_change_eV": -0.145}, "bands": {"method": "Each method is a self-consistent run in VASP 6.6.1 (our patched build) on the structure above, with a Gaussian smearing of 0.08 eV and no spin–orbit coupling. Our own script unfolds its orbitals by projecting them on the host's Bloch states. A doped cell's band edge is where most of the weight of the host's edge state has gone, so the dopant's own states may lie in the gap beyond it. Where the dopant splits degenerate states, an edge or valley is the mean of those that fold onto one k-point of the cell. Changes are from the same cell with no dopant, and an edge's own shift is against the mean potential at the cores of the host's atoms beyond the dopant's neighbours. A share on an atom is that of the weight within all the atoms' spheres. Carriers count as free where over half of their orbital (or 35%, if that gives a whole number of them) lies on the host's few states nearest the edge, or nearly all on its nearest dozen, and the edge itself holds some. Two filled orbitals that share one such state evenly count as one. The plane waves reach 430 eV, with the PAW files Hf_pv, Mg_GW, O_GW and Zn_GW. Levels are from the doped cell's valence edge, and their ranges are over the k-points that were run. The dopant's own are the states with over a quarter of their weight on it, within the energies that were looked at. For these levels, an edge that isn't well defined is taken as the undoped cell's, aligned by the potential at the cores, or, in a cell with no free carriers or partly filled band, as its lowest empty level, if that is higher.", "known_error": "Which of a dopant's carriers are bound, and its own levels, weren't checked against measurements, and one dopant in a cell can't be a mixture of charge states. Mo on 6.25% of In₂O₃'s In sites has no free electrons here in HSE06, though measured Mo-doped films have 2 to 5×10²⁰ cm⁻³. In our tests on F in ZnO and Al in Si, a cutoff of 620 eV with finer grids moved the meta-GGAs' change of gap, Fermi level and mass by at most 1%. For Al in 54 atoms of Si, a finer k-mesh moved HSE06's by 3%, 1% and under 1%. The array's shape matters. For 147 dopants in two shapes of cell, scaled to one concentration, r²SCAN's change of gap differed by a median of 0.012 eV (28% of it), and for one in ten by over 0.04 eV, or more than its own size.", "HSE06, a screened hybrid": {"k_mesh": "3×3×3, through Γ", "spin": "It was run without spin.", "outcome": "It gives no free carriers.", "undoped_gap_eV": 3.845, "conduction_edge": {"note": "It isn't well defined, since the dopant spreads its weight over levels that lie well apart.", "split_between": [{"shift_eV": -1.431, "weight_percent": 50}, {"shift_eV": 1.349, "weight_percent": 41}]}, "valence_edge": {"shift_eV": -0.204, "weight_kept_percent": 64, "on_the_dopant_percent": 0.5, "split_between": [{"shift_eV": -0.486, "weight_percent": 16}, {"shift_eV": -0.112, "weight_percent": 48}]}, "gap_between_the_cell's_filled_and_empty_bands_at_the_k_points_run_eV": 2.024, "conduction_band_at_the_level_that_one_electron_for_each_dopant_would_reach": {"slope_over_the_undoped_band's": 0.71, "with_only_the_seven_nearest_put_down_to_the_array": 0.68, "with_the_array's_own_slowing": 0.49, "weight_kept_percent": 62, "on_the_dopant_percent": 3.6, "mostly_in_its_shell": "s", "on_the_replaced_atom_when_undoped_percent": 3.9}, "impurity_bands_in_the_gap": [{"range_at_its_few_k_points_eV": [2.62, 3.37], "on_the_dopant_percent": 2, "on_its_neighbours_percent": 2, "can_hold_electrons": 2}], "dopant's_own_levels": [{"shell": "d", "lies": "in the conduction band", "mean_eV": 7.75, "range_eV": [7.05, 8.77], "filled_percent": 0, "on_the_dopant_percent": 52}], "energies_looked_at_eV": [-1.1, 8.9], "notes": ["Its k-mesh is too coarse to give a wide band's mean level or filling, and may part one such band into several entries."]}, "r²SCAN, a meta-GGA": {"k_mesh": "6×6×6, shifted off Γ", "spin": "It was run without spin.", "outcome": "It gives no free carriers.", "undoped_gap_eV": 2.657, "conduction_edge": {"note": "It isn't well defined, since the dopant spreads its weight over levels that lie well apart.", "split_between": [{"shift_eV": -0.871, "weight_percent": 55}, {"shift_eV": 1.414, "weight_percent": 35}]}, "valence_edge": {"shift_eV": -0.199, "weight_kept_percent": 63, "on_the_dopant_percent": 0.5, "split_between": [{"shift_eV": -0.485, "weight_percent": 14}, {"shift_eV": -0.115, "weight_percent": 49}]}, "gap_between_the_cell's_filled_and_empty_bands_at_the_k_points_run_eV": 1.44, "impurity_bands_in_the_gap": [{"mean_eV": 2.61, "range_eV": [1.99, 2.83], "filled_percent": 100, "on_the_dopant_percent": 2, "on_its_neighbours_percent": 2, "can_hold_electrons": 2}], "dopant's_own_levels": [{"shell": "d", "lies": "in the conduction band", "mean_eV": 6.49, "range_eV": [5.42, 7.58], "filled_percent": 0, "on_the_dopant_percent": 50}], "energies_looked_at_eV": [-1.1, 7.8]}, "TASK, a meta-GGA made for band gaps": {"k_mesh": "6×6×6, shifted off Γ", "spin": "It was run without spin.", "outcome": "It gives no free carriers.", "undoped_gap_eV": 3.776, "conduction_edge": {"note": "It isn't well defined, since the dopant spreads its weight over levels that lie well apart.", "split_between": [{"shift_eV": -1.548, "weight_percent": 41}, {"shift_eV": 1.229, "weight_percent": 48}]}, "valence_edge": {"shift_eV": -0.201, "weight_kept_percent": 62, "on_the_dopant_percent": 0.4, "split_between": [{"shift_eV": -0.496, "weight_percent": 13}, {"shift_eV": -0.125, "weight_percent": 49}]}, "gap_between_the_cell's_filled_and_empty_bands_at_the_k_points_run_eV": 2.149, "conduction_band_at_the_level_that_one_electron_for_each_dopant_would_reach": {"slope_over_the_undoped_band's": 0.7, "with_only_the_seven_nearest_put_down_to_the_array": 0.67, "with_the_array's_own_slowing": 0.5, "weight_kept_percent": 64, "on_the_dopant_percent": 3.8, "mostly_in_its_shell": "d", "on_the_replaced_atom_when_undoped_percent": 4.3}, "impurity_bands_in_the_gap": [{"mean_eV": 2.88, "range_eV": [2.43, 3.06], "filled_percent": 100, "on_the_dopant_percent": 2, "on_its_neighbours_percent": 1, "can_hold_electrons": 2}], "dopant's_own_levels": [{"shell": "d", "lies": "in the conduction band", "mean_eV": 7.32, "range_eV": [6.31, 8.64], "filled_percent": 0, "on_the_dopant_percent": 55}], "energies_looked_at_eV": [-1.1, 8.7]}, "LAK, a meta-GGA made for gaps and bonding": {"k_mesh": "6×6×6, shifted off Γ", "spin": "It was run without spin.", "outcome": "It gives no free carriers.", "undoped_gap_eV": 2.852, "conduction_edge": {"note": "It isn't well defined, since the dopant spreads its weight over levels that lie well apart.", "split_between": [{"shift_eV": -0.949, "weight_percent": 54}, {"shift_eV": 1.378, "weight_percent": 36}]}, "valence_edge": {"shift_eV": -0.198, "weight_kept_percent": 64, "on_the_dopant_percent": 0.5, "split_between": [{"shift_eV": -0.471, "weight_percent": 16}, {"shift_eV": -0.109, "weight_percent": 48}]}, "gap_between_the_cell's_filled_and_empty_bands_at_the_k_points_run_eV": 1.517, "impurity_bands_in_the_gap": [{"mean_eV": 2.7, "range_eV": [2.1, 2.91], "filled_percent": 100, "on_the_dopant_percent": 2, "on_its_neighbours_percent": 2, "can_hold_electrons": 2}], "dopant's_own_levels": [{"shell": "d", "lies": "in the conduction band", "mean_eV": 6.65, "range_eV": [5.61, 7.79], "filled_percent": 0, "on_the_dopant_percent": 52}], "energies_looked_at_eV": [-1.0, 7.9]}, "agreement": "The methods agree on the number of free carriers."}, "run_times": ["PBEsol relaxation of a doped cell in VASP, 12 runs (32 to 64 atoms): 161 to 2,521 s each on 8 vCPUs (AMD EPYC, Intel Xeon).", "r²SCAN relaxation of a doped cell in VASP, 7 runs (32 to 64 atoms): 633 to 8,457 s each on 32 vCPUs (AMD EPYC, Intel Xeon).", "r²SCAN bands of the doped cell in VASP (32 atoms): 449 s on 32 vCPUs (AMD EPYC).", "r²SCAN stress of the doped cell in VASP (32 atoms): 743 s on 32 vCPUs (Intel Xeon).", "r²SCAN stress of the undoped cell in VASP (32 atoms): 444 s on 32 vCPUs (AMD EPYC).", "r²SCAN bands of the undoped cell in VASP (32 atoms): 320 s on 32 vCPUs (Intel Xeon).", "TASK bands of the doped cell in VASP (32 atoms): 346 s on 32 vCPUs (AMD EPYC).", "TASK bands of the undoped cell in VASP (32 atoms): 360 s on 32 vCPUs (AMD EPYC).", "LAK bands of the doped cell in VASP (32 atoms): 292 s on 32 vCPUs (AMD EPYC).", "LAK bands of the undoped cell in VASP (32 atoms): 337 s on 32 vCPUs (AMD EPYC).", "HSE06 bands of the doped cell in VASP (32 atoms): 2,050 s on 32 vCPUs (Intel Xeon).", "HSE06 bands of the undoped cell in VASP (32 atoms): 1,768 s on 32 vCPUs (Intel Xeon)."]}